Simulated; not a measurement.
{"formula": "Cu5Ag", "space_group": "Pmmm", "property": "relaxed structure and formation energy", "method": {"name": "r²SCAN", "program": "dft", "known_error": "On alloys and other crystals with few anions or none in our tests, it missed measured formation enthalpies by 0.05 eV per atom and volumes by 1.5% on average. Its competing phases and elements may have used any of our builds. Put on one zero, their energies agreed within 0.13 meV per atom in nine of ten, but about one magnetic run in fifty ended in another state."}, "notes": ["A learned potential took the relaxation's first steps, and DFT finished it. No distortion of lower symmetry was looked for, except any that an order of spins or orbitals brings, so the crystal may be unstable against one.", "The hull is built from a list of measured and predicted phases of these elements, in the same method. Most of those were relaxed by a learned potential and then loosely by DFT, which in a few left the potential's cell as it was.", "In our tests the cohesive energies of 22 transition metals missed by 0.4 eV per atom on average, and a compound carries its elements' errors in proportion.", "The states at the Fermi level are averaged over about 0.1 eV.", "A label such as Cu1 counts that element's sites, in the structure's order.", "The formation energy is relative to fcc Cu and fcc Ag.", "Our list of phases has no other structure of this formula, so none was compared."], "structure": {"cell": {"a": 2.647, "b": 3.5, "c": 8.076}, "sites": [["Cu", "1a", 0, 0, 0], ["Cu", "2q", 0, 0, 0.309], ["Cu", "2t", 0.5, 0.5, 0.1566], ["Ag", "1h", 0.5, 0.5, 0.5]], "relaxed_in": "r²SCAN", "before_relaxation": {"source": "a calculated one from the Open Quantum Materials Database", "space_group": "Pmmm", "cell": {"a": 2.674, "b": 3.63, "c": 8.049}, "sites": [["Cu", "1a", 0, 0, 0], ["Cu", "2q", 0, 0, 0.3125], ["Cu", "2t", 0.5, 0.5, 0.1578], ["Ag", "1h", 0.5, 0.5, 0.5]]}}, "values": {"formation_energy_eV_per_atom": 0.065, "energy_above_hull_meV_per_atom": 65, "cohesive_energy_eV_per_atom": 3.66, "band_gap_eV": 0.0, "states_at_fermi_level_per_eV_per_atom": 0.28, "unenhanced_sommerfeld_coefficient_mJ_per_K2_per_mol_of_atoms": 0.67, "density_g_per_cm3": 9.44, "volume_Å3_per_atom": 12.47, "magnetic_order": "none", "dimensions_of_bonding": 3, "is_polar": false, "nearest_neighbours_Å": {"Cu–Cu": 2.5, "Ag–Ag": 2.65}, "neighbours": {"Cu1": "12 Cu (2 at 2.50, 8 at 2.53 and 2 at 2.65 Å) [cuboctahedron]", "Cu2": "8 Cu (7 at 2.50 to 2.65 and 1 at 3.08 Å) and 4 Ag at 2.68 Å", "Cu3": "11 Cu (4 at 2.52, 5 at 2.53 and 2 at 2.65 Å) and 1 Ag at 2.77 Å [cuboctahedron]", "Ag": "2 Ag at 2.65 Å and 10 Cu (8 at 2.68 and 2 at 2.77 Å) [cuboctahedron]"}, "lowest_mixture_of_other_formulas": [{"formula": "Cu", "share_of_atoms": 0.833}, {"formula": "Ag", "share_of_atoms": 0.167}], "energy_above_that_mixture_meV_per_atom": 65}, "notes_on_the_results": {"notes": ["No lower state came from starting with parallel spins."]}, "run_times": {"relaxation_and_ground_state": ["The learned potential PET-MAD, first guess at the structure, which DFT may not use (6 atoms): 9 s on 4 vCPUs (AMD EPYC).", "r²SCAN single point, 5 runs (6 atoms): from 6 s (420 k-points, light settings) to 23 s (1,200 k-points) on 4 vCPUs, summing to 67 s.", "r²SCAN relaxation (6 atoms, 504 k-points, 7 steps): 22 s on 4 vCPUs (Intel Xeon).", "r²SCAN single point with band energies (6 atoms, 576 k-points, bands at 471 k-points): 22 s on 16 vCPUs (Intel Xeon).", "Together these used 12 vCPU-minutes."]}}